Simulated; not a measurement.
{"formula": "Sr2ScMg3Sn4", "space_group": "P-4m2", "property": "Mössbauer parameters", "of": {"nucleus": "119Sn"}, "method": {"name": "r²SCAN", "program": "dft", "known_error": "In our tests its isomer shifts missed 27 measured ones by 0.12 mm/s on average, and its splittings were typically a quarter off, and too large for tin(II)."}, "notes": ["The parameters are for atoms at rest. Velocities are for the γ ray of 23.87 keV. The splitting has the sign of eQVzz, for the excited level's tabulated quadrupole moment Q of −132 mb (Stone, IAEA, INDC(NDS)-0833, 2021). A site's number counts its element's sites in the structure's order.", "The isomer shift is against CaSnO₃ or SnO₂, from the density at the nucleus by a straight line that is fitted to the measured shifts of 27 sites. How well it ranks similar crystals hasn't been tested.", "Spin–orbit coupling is left out, which can move the gradients at and beside Sn. In our tests it moved some heavy elements' by next to nothing, and Bi's in Bi₂Se₃ by over half.", "Where the asymmetry is near 1, the signs and Vzz's axis say little."], "values": {"sites": {"Sn1": {"isomer_shift_mm_per_s": 2.22, "quadrupole_splitting_mm_per_s": 1.59, "Vzz_1e21_V_per_m2": -19.2, "asymmetry": 0, "Vzz_axis": "along c"}, "Sn2": {"isomer_shift_mm_per_s": 2.23, "quadrupole_splitting_mm_per_s": 1.74, "Vzz_1e21_V_per_m2": -21.0, "asymmetry": 0, "Vzz_axis": "along c"}, "Sn3": {"isomer_shift_mm_per_s": 1.79, "quadrupole_splitting_mm_per_s": 0.96, "Vzz_1e21_V_per_m2": -10.3, "asymmetry": 0.89, "Vzz_axis": "at right angles to c"}}, "mean_isomer_shift_mm_per_s": 2.01}, "structure": {"cell": {"a": 4.899, "c": 11.867}, "sites": [["Sr", "2g", 0, 0.5, 0.2699], ["Sc", "1a", 0, 0, 0], ["Mg", "1b", 0.5, 0.5, 0], ["Mg", "2g", 0, 0.5, 0.6288], ["Sn", "1c", 0.5, 0.5, 0.5], ["Sn", "1d", 0, 0, 0.5], ["Sn", "2g", 0, 0.5, 0.8637]], "relaxed_in": "r²SCAN", "starting_structure": "a calculated one from the Alexandria database"}, "ground_state": {"method": "r²SCAN", "program": "dft", "energy_above_hull_meV_per_atom": 63, "magnetic_order": "none"}, "notes_on_the_results": {"notes": ["By Löwdin's projections, Sn1's valence shell holds 1.60 s and 3.37 p electrons, of which the p orbital along the axis of Vzz holds 1.36 electrons, and the two across it 1.01 each on average; Sn2's valence shell holds 1.60 s and 3.37 p electrons, of which the p orbital along the axis of Vzz holds 1.37 electrons, and the two across it 1.00 each on average; Sn3's valence shell holds 1.50 s and 3.89 p electrons, of which the p orbital along the axis of Vzz holds 1.32 electrons, and the two across it 1.29 each on average. These counts move charge from anions to cations, so they compare only between sites with like neighbours, and to about 0.03 electron. In our tests such counts followed large changes of a gradient, but not always those of about 10%. In a few test crystals an s electron was worth about +3.6 mm/s of shift, and a p electron −0.4."]}, "run_times": {"this_property": ["r²SCAN single point with electric field gradients, 2 runs (10 atoms): 16 s (648 k-points) and 23 s (1,440 k-points) on 16 vCPUs (AMD EPYC).", "r²SCAN single point (10 atoms, 294 k-points): 35 s on 4 vCPUs (AMD EPYC).", "Together these used 13 vCPU-minutes."]}}